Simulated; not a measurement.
{"formula": "YScC", "space_group": "P3m1", "property": "one free layer's structure and bands, and the energy to peel it off the crystal", "method": {"name": "r²SCAN+rVV10", "program": "dft", "known_error": "In our tests its exfoliation energies lay within the wide scatter of measurements for three crystals and 35% under the one measurement for a fourth, and of gapless layers only graphene has been compared, whose work function it put 0.3 eV too low."}, "notes": ["The layer is polar, so its work functions are for its lower face and then its upper one, by the heights in its structure.", "The layer's values leave out spin–orbit coupling.", "The layer was relaxed with about 14 Å of vacuum between its images, keeping its symmetry, and wasn't tested for distortions or unstable vibrations. Its cell is converged to about 0.3% by its stress, with any steps made between relaxations in fixed cells.", "The space group and the ground state are the bulk crystal's, as are the sizes of the errors in the later notes, though their warnings about the method hold for the layer too."], "caution": "Some of these results are doubtful; see the notes after them.", "structure": {"free_layer": {"layer_group_in_its_standard_setting": "p3m1", "cell": {"a": 3.47, "b": 3.47, "gamma": 120.0}, "columns": ["element", "x", "y", "height_Å"], "atoms": [["Y", 0.0, 0.0, -1.26], ["Sc", 0.6667, 0.3333, 1.26], ["C", 0.3333, 0.6667, 0.306]], "relaxed_in": "r²SCAN+rVV10"}, "bulk_crystal": {"cell": {"a": 3.453, "c": 5.937}, "sites": [["Y", "1a", 0, 0, 0], ["Sc", "1b", "1/3", "2/3", 0.4341], ["C", "1c", "2/3", "1/3", 0.239]], "relaxed_in": "r²SCAN+rVV10", "starting_structure": "a calculated one from the Alexandria database"}}, "values": {"exfoliation_energy_meV_per_Å2": 115.9, "exfoliation_energy_meV_per_atom": 399, "exfoliation_energy_from_a_better_stacking_meV_per_Å2": 126.3, "layer_band_gap_eV": 0.0, "layer_states_at_fermi_level_per_eV_per_atom": 0.66, "layer_work_function_eV": [4.14, 3.73], "layer_step_in_vacuum_level_eV": 0.41, "layer_magnetic_order": "none", "layer_thickness_between_outermost_nuclei_Å": 2.52, "layer_strain_when_freed_percent": 0.5, "layer_spacing_in_the_crystal_Å": 5.94, "shortest_contact_between_layers_Å": 3.91}, "ground_state": {"method": "r²SCAN+rVV10", "program": "dft", "energy_above_hull_meV_per_atom": 84, "magnetic_order": "none"}, "notes_on_the_results": {"notes": ["By an estimate from runs of rigid layers, the crystal would gain 10.4 meV/Å² by sliding its layers to another stacking.", "The shortest contact between the crystal's layers is Y–Sc, which may be partly a chemical bond, unlike those in the van der Waals crystals of our tests.", "The remaining notes are on the crystal's structure and ground state.", "Another structure of this formula, one from Alexandria in space group C2/m, lies 72 meV per atom below the crystal."]}, "run_times": {"this_property": ["r²SCAN+rVV10 single point, 9 runs (3 atoms): from 12 s (256 k-points, cell with vacuum) to 66 s (2,816 k-points) on 4 vCPUs (Intel Xeon), summing to 5.2 min.", "r²SCAN+rVV10 single point, 10 runs (3 atoms, 2,816 k-points): 15 to 30 s each on 16 vCPUs (Intel Xeon), summing to 3.8 min.", "r²SCAN+rVV10 relaxation in a fixed cell, 4 runs (3 atoms, 256 k-points, spin-polarised, cell with vacuum): from 14 s (4 steps) to 40 s (7 steps) on 16 vCPUs (Intel Xeon), summing to 1.7 min.", "r²SCAN+rVV10 single point with band energies (3 atoms, 256 k-points, bands at 168 k-points, cell with vacuum): 32 s on 4 vCPUs (Intel Xeon).", "Together these used 1.8 vCPU-hours."]}}